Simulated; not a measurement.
{"formula": "YAuSnS3", "space_group": "Cmcm", "property": "phonon spectrum", "method": {"name": "harmonic phonons by finite displacements in r²SCAN", "program": "Our DFT code for the forces and phonopy 4.13 for the interpolation, with our own scripts for the force constants and sums", "known_error": "In our tests of r²SCAN, 11 of 136 crystals with a measured structure had an imaginary mode, and in 7 crystals whose lowest mode was at 20i to 73i cm⁻¹, VASP's lay within 9 cm⁻¹ of it."}, "notes": ["The force constants are from frozen waves at 6 distinct wavevectors, on a superlattice that is at least 8 Å across.", "The LO–TO splitting is from Born charges and ε∞ found by perturbation theory in our DFT code with r²SCAN.", "The optical frequencies at Γ are without the shift of the longitudinal modes.", "The zone's boundary is listed only where a wave doubles the cell.", "The dispersion's lines are in the reciprocal axes of the conventional cell, and run from Γ up to the wave that doubles the primitive cell. A point with * is interpolated, which is least sure for the lowest branches, and can make a real mode imaginary. At ζ = 0 the longitudinal modes have their shift for that direction. On a superlattice under 10 Å across, a low mode with * can be off by half or more, as one was in our test of HfVGe.", "A negative frequency is an imaginary one.", "Wavevectors q are in the reciprocal axes of the conventional cell. After ≡ comes the shortest equivalent one.", "The values leave out spin–orbit coupling."], "caution": "Some of these results are doubtful; see the notes after them.", "structure": {"cell": {"a": 4.049, "b": 14.152, "c": 10.207}, "sites": [["Y", "4a", 0, 0, 0], ["Au", "4c", 0, 0.3472, 0.25], ["Sn", "4c", 0, 0.6923, 0.25], ["S", "4c", 0, 0.066, 0.25], ["S", "8f", 0, 0.369, 0.0235]], "relaxed_in": "r²SCAN", "starting_structure": "a calculated one from the Open Quantum Materials Database"}, "values": {"has_imaginary_modes": true, "most_imaginary_frequency_cm-1": -31, "most_imaginary_at": "Γ", "highest_frequency_cm-1": 354, "optical_frequencies_at_gamma_cm-1": [-31, 35, 46, 47, 49, 49, 59, 65, 65, 69, 73, 90, 97, 99, 161, 168, 176, 198, 201, 206, 208, 212, 216, 225, 229, 241, 253, 281, 298, 330, 332, 342, 347], "highest_longitudinal_frequency_at_gamma_cm-1": 353, "frequencies_at_zone_boundary_cm-1": {"q = (1, 0, 0) ≡ (0, 1, 0)": [-17, 26, 28, 32, 44, 46, 46, 50, 52, 55, 57, 64, 66, 82, 86, 92, 95, 170, 171, 179, 193, 202, 204, 211, 220, 222, 224, 236, 258, 284, 290, 294, 331, 338, 340, 340], "q = (1/2, 1/2, 0)": [11, 29, 42, 45, 50, 54, 54, 56, 63, 66, 78, 79, 81, 95, 106, 138, 141, 169, 182, 182, 196, 197, 202, 213, 218, 226, 230, 234, 249, 251, 296, 315, 322, 325, 329, 335], "q = (1, 0, 1/2) ≡ (0, 1, 1/2)": [19, 19, 41, 41, 45, 45, 47, 47, 59, 59, 66, 66, 74, 74, 88, 88, 143, 143, 170, 170, 196, 196, 209, 209, 216, 216, 239, 239, 254, 254, 303, 303, 335, 335, 345, 345], "q = (0, 0, 1/2)": [26, 26, 27, 27, 39, 39, 45, 45, 62, 62, 65, 65, 78, 78, 96, 96, 141, 141, 164, 164, 200, 200, 207, 207, 212, 212, 232, 232, 244, 244, 311, 311, 337, 337, 353, 353], "q = (1/2, 1/2, 1/2)": [28, 28, 44, 44, 58, 58, 64, 64, 64, 64, 80, 80, 82, 82, 142, 142, 146, 146, 179, 179, 196, 196, 207, 207, 220, 220, 239, 239, 242, 242, 310, 310, 325, 325, 335, 335]}, "dispersion_cm-1": {"(ζ, 0, 0)": {"ζ = 0": [-31, 0, 0, 0, 35, 46, 48, 49, 49, 59, 65, 69, 69, 73, 90, 97, 99, 168, 176, 187, 198, 201, 206, 212, 216, 225, 229, 241, 253, 270, 281, 298, 330, 332, 342, 347], "ζ = 1/2*": [13, 27, 42, 44, 52, 52, 55, 55, 63, 66, 78, 79, 82, 95, 106, 138, 140, 173, 181, 188, 191, 196, 199, 215, 218, 227, 228, 235, 243, 255, 296, 315, 322, 325, 329, 335], "ζ = 1": [-17, 26, 28, 32, 44, 46, 46, 50, 52, 55, 57, 64, 66, 82, 86, 92, 95, 170, 171, 179, 193, 202, 204, 211, 220, 222, 224, 236, 258, 284, 290, 294, 331, 338, 340, 340]}, "(0, ζ, 0)": {"ζ = 0": [-31, 0, 0, 0, 35, 46, 47, 49, 49, 59, 65, 65, 71, 73, 90, 97, 99, 161, 168, 176, 198, 201, 206, 208, 212, 225, 229, 231, 253, 281, 290, 298, 330, 332, 344, 347], "ζ = 1/2*": [-26, 16, 23, 34, 41, 42, 45, 48, 49, 58, 59, 65, 70, 78, 86, 90, 101, 165, 170, 178, 195, 203, 204, 210, 216, 223, 227, 233, 255, 282, 290, 296, 332, 333, 342, 344], "ζ = 1": [-17, 26, 28, 32, 44, 46, 46, 50, 52, 55, 57, 64, 66, 82, 86, 92, 95, 170, 171, 179, 193, 202, 204, 211, 220, 222, 224, 236, 258, 284, 290, 294, 331, 338, 340, 340]}, "(0, 0, ζ)": {"ζ = 0": [0, 0, 0, 20, 35, 46, 47, 49, 49, 59, 65, 65, 69, 85, 97, 99, 103, 161, 168, 176, 198, 201, 206, 208, 212, 216, 225, 229, 241, 253, 298, 320, 332, 342, 347, 353], "ζ = 1/4*": [12, 15, 25, 34, 40, 43, 46, 46, 47, 60, 64, 66, 73, 81, 97, 101, 113, 162, 166, 166, 199, 201, 206, 208, 212, 213, 227, 233, 239, 250, 302, 317, 334, 340, 349, 354], "ζ = 1/2": [26, 26, 27, 27, 39, 39, 45, 45, 62, 62, 65, 65, 78, 78, 96, 96, 141, 141, 164, 164, 200, 200, 207, 207, 212, 212, 232, 232, 244, 244, 311, 311, 337, 337, 353, 353]}}, "density_of_states": {"bin_width_cm-1": 20, "percent_of_modes": [2, 5, 15, 10, 7, 2, 3, 2, 4, 8, 9, 9, 4, 1, 2, 4, 9, 2], "percent_imaginary": 1.1}, "mean_frequency_cm-1": null, "zero_point_energy_meV_per_atom": null, "vibrational_entropy_J_per_K_mol_atoms": null, "isochoric_heat_capacity_J_per_K_mol_atoms": null}, "ground_state": {"method": "r²SCAN", "program": "our DFT code", "energy_above_hull_meV_per_atom": 46, "magnetic_order": "none"}, "notes_on_the_results": {"notes": ["There are imaginary modes at 2 of the 6 wavevectors that were calculated. The lowest calculated mode is 31i cm⁻¹ at Γ. It has 54% of its kinetic energy on Sn, 28% on Y and 11% on S. Sn moves furthest. So the crystal would distort at 0 K, unless zero-point motion prevents it. Heat can make such a structure stable, which harmonic phonons can't show.", "The sums over the modes don't count as values, since they need every mode to be real. With every imaginary mode, which is 1.1% of all, taken as a real one of the same size, the sums over the zone give a mean frequency of 161 cm⁻¹, a zero-point energy of 29.9 meV per atom, and at 298 K an entropy of 39.0 and a heat capacity of 23.3 J/(K·mol of atoms).", "The remaining notes are on the crystal's structure and ground state.", "At its size, the gap in r²SCAN is typically 20 to 40% too narrow, by our tests, and can be under half the real one."]}, "run_times": {"this_property": ["Our DFT code, r²SCAN single point (12 atoms, 96 k-points): 21 s on 4 vCPUs (Intel Xeon).", "Our DFT code, r²SCAN single point, 54 runs: from 7 s (12 atoms, 96 k-points) to 55 s (24 atoms, 48 k-points) on 16 vCPUs, summing to 19 min.", "Our DFT code, r²SCAN DFPT permittivity and Born charges with their ground state (12 atoms, 96 k-points, further k-points of its own for the field's response): 61 s on 16 vCPUs (AMD EPYC).", "phonopy, phonon spectrum and thermal properties from given force constants (12 atoms): 4 s on 4 vCPUs (AMD EPYC).", "phonopy, phonon density of states from given force constants (12 atoms): 2 s on 4 vCPUs (AMD EPYC).", "phonopy, phonon dispersion from given force constants (12 atoms): 2 s on 4 vCPUs (AMD EPYC).", "Together these used 5.4 vCPU-hours."]}}